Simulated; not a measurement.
{"formula": "Cs2Bi2US6", "space_group": "C2/m", "property": "relaxed structure and formation energy", "method": {"name": "r²SCAN+rVV10", "program": "dft", "known_error": "On compounds of Pa to Cm in our tests, with or without rVV10, it missed over 50 measured formation enthalpies by 0.07 to 0.08 eV per atom and 147 volumes by 2.2% on average. Its competing phases and elements may have used any of our builds. Put on one zero, their energies agreed within 0.13 meV per atom in nine of ten, but about one magnetic run in fifty ended in another state."}, "notes": ["A learned potential took the relaxation's first steps, and DFT finished it. No distortion of lower symmetry was looked for, except any that an order of spins or orbitals brings, so the crystal may be unstable against one.", "The values with spin–orbit coupling rest on a further run, with no atom moved and the spins started along c. All the others leave it out. With Pa to Cm we haven't tested the coupling's effect on the formation energy against measurement, and it can differ much between functionals and between programs.", "The hull is built from a list of measured and predicted phases of these elements, in the same method. Most of those were relaxed by a learned potential and then loosely by DFT, which in a few left the potential's cell as it was.", "In our tests the cohesive energies of Th to Cm missed by up to 1 eV per atom.", "Without spin–orbit coupling, which lowers free atoms of Tl, Pb, Bi and Po, the cohesive energy is too high.", "A label such as S1 counts that element's sites, in the structure's order.", "The formation energy is relative to bcc Cs, rhombohedral Bi, α-U and orthorhombic S₈.", "Our list of phases has no other structure of this formula, so none was compared.", "A partly filled 5f shell has several states in r²SCAN, and a calculation can end in one that is up to 0.1 eV per atom above the lowest, with another gap and another ranking of the magnetic orders.", "The moments on uranium are the spins alone, without the orbital moment, which opposes the spin and is usually as large or larger. The real moments on uranium, and their order, may be quite different, or they may vanish.", "Uranium has no stable isotope, so this crystal is radioactive.", "Its gap is called direct or indirect in the zone of the magnetic cell, which is twice as large as the crystal's primitive cell and folds its bands. r²SCAN puts the filled 5f levels of uranium too high and the empty ones too low, so the real gap may be much wider than r²SCAN's.", "Its two gaps alone don't show whether spin–orbit coupling has inverted the bands.", "With spin–orbit coupling a gap in r²SCAN+rVV10 is usually too narrow, unless the bands are inverted, so it needn't be nearer the real one than the gap without.", "r²SCAN+rVV10 can choose the wrong magnetic order, or give one to a crystal that really has none."], "values": {"formation_energy_eV_per_atom": -1.184, "energy_above_hull_meV_per_atom": 0, "cohesive_energy_eV_per_atom": 4.01, "band_gap_eV": 1.05, "gap_is_direct": false, "least_direct_gap_eV": 1.1, "density_g_per_cm3": 5.23, "volume_Å3_per_atom": 32.15, "magnetic_order": "antiferromagnetic", "kind_of_order_is_decided_in_this_method": true, "net_moment_μB_per_formula_unit": 0.0, "formation_energy_with_spin_orbit_eV_per_atom": -1.119, "band_gap_with_spin_orbit_eV": 0.63, "dimensions_of_bonding": 3, "is_polar": false, "nearest_neighbours_Å": {"U–S": 2.72, "Bi–S": 2.83, "Cs–S": 3.49}, "neighbours": {"Cs": "6 S (2 at 3.49 and 4 at 3.50 Å)", "Bi": "6 S at 2.83 Å [BiS₆ octahedron, angles 83 to 95°]", "U": "6 S (2 at 2.72 and 4 at 2.73 Å) [US₆ octahedron]", "S1": "1 U at 2.72 Å, 2 Bi at 2.83 Å and 2 Cs at 3.49 Å", "S2": "1 U at 2.73 Å, 2 Bi at 2.83 Å and 2 Cs at 3.50 Å"}, "lowest_mixture_of_other_formulas": [{"formula": "Cs2Bi4S7", "space_group": "P2_1/m", "share_of_atoms": 0.591, "formation_energy_eV_per_atom": -0.772, "structure_is_by_analogy": true}, {"formula": "Cs2U2S5", "space_group": "Cmce", "share_of_atoms": 0.409, "formation_energy_eV_per_atom": -1.762, "structure_is_from": "Alexandria"}], "energy_above_that_mixture_meV_per_atom": -7}, "structure": {"cell": {"a": 7.088, "b": 12.218, "c": 8.525, "beta": 106.63}, "sites": [["Cs", "4g", 0, 0.1705, 0], ["Bi", "4h", 0, 0.3325, 0.5], ["U", "2c", 0, 0, 0.5], ["S", "4i", 0.2581, 0, 0.317], ["S", "8j", 0.2261, 0.1611, 0.6847]], "relaxed_in": "r²SCAN+rVV10", "before_relaxation": {"source": "a calculated one from the Alexandria database", "space_group": "C2/m", "cell": {"a": 7.155, "b": 12.341, "c": 8.629, "beta": 106.76}, "sites": [["Cs", "4g", 0, 0.1708, 0], ["Bi", "4h", 0, 0.3324, 0.5], ["U", "2c", 0, 0, 0.5], ["S", "4i", 0.2526, 0, 0.319], ["S", "8j", 0.2224, 0.1602, 0.6817]]}}, "notes_on_the_results": {"notes": ["Through its 6 S, Bi shares edges with 3 Bi and 3 U. Through its 6 S, U shares edges with 6 Bi. That count leaves out Cs.", "The spins lie 7.1 Å or more apart and hardly couple, so they would be paramagnetic at all but the lowest temperatures."]}, "run_times": {"relaxation_and_ground_state": ["The learned potential PET-OMat, first guess at the structure, which DFT may not use (11 atoms): 8 s on 4 vCPUs (AMD EPYC).", "r²SCAN+rVV10 single point, 2 runs (11 atoms): 15 s (48 k-points, light settings) and 39 s (24 k-points, spin-polarised) on 4 vCPUs (Intel Xeon).", "r²SCAN+rVV10 single point, 10 runs (spin-polarised): from 11 s (11 atoms, 48 k-points, light settings) to 44 s (22 atoms, 64 k-points) on 16 vCPUs, summing to 4.1 min.", "r²SCAN+rVV10 relaxation (11 atoms, 48 k-points, spin-polarised, 7 steps): 3.6 min on 16 vCPUs (Intel Xeon).", "r²SCAN+rVV10 single point with band energies, 3 runs (22 atoms, spin-polarised): from 28 s (12 k-points, bands at 13 k-points) to 1.8 min (64 k-points, bands at 38 k-points) on 16 vCPUs, summing to 3.8 min.", "r²SCAN+rVV10+SOC single point with band energies, 2 runs (22 atoms, 12 k-points): 87 s (with a search for the band edges over many further k-points) and 3.7 min (bands at 13 k-points) on 16 vCPUs (Intel Xeon).", "Together these used 4.5 vCPU-hours."]}}